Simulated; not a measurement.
{"formula": "Ca5MgZn4", "space_group": "P4/mmm", "property": "optical response and colour of a metal", "method": {"name": "r²SCAN", "program": "dft", "known_error": "In our tests on 21 metals, its reflectance near 633 nm missed the measured one by 4 percentage points in the median, but by 19 to 28 in copper, TiN and AuAl₂, and in an earlier test by 38 in VN."}, "notes": ["The spectrum is that of independent particles, without local fields or spin–orbit coupling. The free electrons' damping isn't calculated, but taken as 0.1 eV. The transitions between bands are smeared by 0.1 eV, and their lifetimes, which would smooth peaks and dips, are left out.", "A reflectance is a flat surface's at normal incidence, and the colour is that of its mirror reflection in daylight. They and ε are means over polarisations. The film is free-standing and has that mean ε, and the sunlight is AM1.5G. The sphere is far smaller than the wavelength, and a value for a range is a mean over photon energy.", "The lowest plasmon is taken as the first energy at which ε₁ rises through zero with an ε₂ under 2, or under 5 if that zero is sharp. The strongest peak of energy loss can lie far higher. Over 8 eV ε₁ often grazes zero, so the plasmon can be many eV wide, and another zero could have counted. Its energy hasn't been tested against measurement."], "values": {"unscreened_plasma_energy_of_free_electrons_eV": 5.65, "polarisation_of_plasmon_and_onset": "none, as they are those of the mean ε", "lowest_plasmon_eV": 11.33, "interband_onset_eV": null, "reflectance_percent": {"450 nm": 57, "550 nm": 56, "633 nm": 59, "650 nm": 58}, "permittivity_at_633_nm": {"ε1": -6.2, "ε2": 10}, "interband_ε2": {"0.5 eV": 44, "0.75 eV": 14, "1 eV": 6.7, "1.25 eV": 4.8, "1.5 eV": 5.5, "2 eV": 9.4, "3 eV": 5.3, "5 eV": 3.3}, "plasmonic_quality_−ε1/ε2_at_633_nm": 0.61, "colour_CIELAB": {"L*": 80, "a*": 0, "b*": 0, "C*": 1}, "sunlight_absorbed_by_an_opaque_piece_percent": 30, "daylight_through_a_10_nm_film_percent": 40, "width_of_hyperbolic_range_eV": 0.0, "absorption_of_a_small_sphere_in_water_um2_per_um3": {"400 to 700 nm": 33, "700 to 1350 nm": 7.7}, "mean_interband_ε2_from_800_to_2500_nm": 12}, "structure": {"cell": {"a": 3.664, "c": 19.147}, "sites": [["Ca", "1a", 0, 0, 0], ["Ca", "2g", 0, 0, 0.191], ["Ca", "2g", 0, 0, 0.38], ["Mg", "1d", 0.5, 0.5, 0.5], ["Zn", "2h", 0.5, 0.5, 0.095], ["Zn", "2h", 0.5, 0.5, 0.2874]], "relaxed_in": "r²SCAN", "starting_structure": "a calculated one from the Alexandria database"}, "ground_state": {"method": "r²SCAN", "program": "dft", "energy_above_hull_meV_per_atom": 21, "magnetic_order": "none"}, "notes_on_the_results": {"notes": ["The free electrons' plasma energy is 5.65 eV (5.6 across c and 5.7 along c). With the transitions between bands, the lowest plasmon lies at 11.33 eV, where the mean ε₁ rises through zero and ε₂, with the free electrons' part, is 0.22.", "Up to 8 eV, the mean ε₂ of the transitions between bands has local peaks of 10 at 1.9 eV and 4.7 at 4.6 eV. It is already over 1 at 0.3 eV, the lowest energy that is looked at, so no onset is given. A clear window, in which it stays under 1 just above the plasmon, is looked for only where the plasmon lies under 5 eV.", "At 633 nm, depending on the polarisation, it reflects 60% across c and 56% along c, a contrast of 4 points.", "The absorption of a small sphere of it in water has no strong, clear peak between 0.5 and 5 eV, but rises to 153 μm² per μm³ by 5 eV. The sphere's plasmon needs ε₁ near −3.5 and a small ε₂."]}, "run_times": {"this_property": ["r²SCAN single point with independent-particle optics (10 atoms, 288 k-points, 154 bands, k·p interpolation between the k-points): 2.4 min on 4 vCPUs (AMD EPYC)."]}}